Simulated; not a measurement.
{"formula": "Y3Mg3N", "space_group": "Fd-3m", "property": "Bader charges", "method": {"name": "r²SCAN, with Bader's analysis of the density", "program": "our DFT code", "known_error": "In our tests on over 100 crystals, our DFT code's and VASP's mean charges of an element differed by 0.01 e in the median, and by about 0.3 e at most, in perchlorates, where our DFT code's match a calculation with all the electrons."}, "notes": ["A Bader charge is not an oxidation state: in a salt it's usually smaller, and in an alloy it also counts how the atoms share the space.", "Our own script averages the atoms' charges, and gives any maximum of the density on a bond between two like atoms of a non-metal or metalloid to those atoms.", "Electrons between the atoms, as in an electride, count as an atom's unless the density has a maximum there."], "caution": "Some of these results are doubtful; see the notes after them.", "values": {"mean_charges_e": {"Y": 1.34, "Mg": null, "N": -2.05}, "mean_basin_volumes_Å3": {"Y": 19.8, "Mg": 19.8, "N": 18.1}, "electrons_outside_the_atoms_per_formula_unit": null}, "structure": {"origin_choice": 2, "cell": {"a": 13.602}, "sites": [["Y", "48f", 0.4448, 0.125, 0.125], ["Mg", "16c", 0, 0, 0], ["Mg", "32e", 0.2047, 0.2047, 0.2047], ["N", "16d", 0.5, 0.5, 0.5]], "relaxed_in": "r²SCAN", "starting_structure": "a calculated one from the Alexandria database"}, "ground_state": {"method": "r²SCAN", "program": "our DFT code", "energy_above_hull_meV_per_atom": 61, "magnetic_order": "none"}, "notes_on_the_results": {"notes": ["The density has maxima away from the nuclei, whose 2.25 electrons per formula unit belong to no atom.", "Some are so faint that a small change of the density could remove them. Mg has +0.10 e with them and about −0.58 without, so its charge is not settled.", "The basins leave out 13% of the cell, where the density is under 0.001 electrons per bohr³ or belongs to no atom."]}, "run_times": {"this_property": ["Our DFT code, r²SCAN single point with Bader charges (28 atoms, 5×5×5 k-mesh): 26 s on 16 vCPUs (AMD EPYC)."]}}